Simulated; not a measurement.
{"formula": "PbSiO3", "space_group": "P2/c", "property": "relaxed structure and ground state", "method": {"name": "r²SCAN+rVV10", "program": "dft", "spin_orbit_shift_from": {"band gap": "r²SCAN+rVV10+SOC", "formation energy": "r²SCAN+rVV10+SOC"}, "in_general": "The crystal is relaxed with density functional theory in a plane-wave PAW code, using r²SCAN+rVV10, with spin. That is r²SCAN, a meta-GGA functional, with the nonlocal rVV10 term for dispersion forces. DFT starts from a learned potential's guess (PET-MAD or PET-OMat) where that lies near the starting structure, and from the starting structure too where the guess goes far. A few collinear magnetic orders are tried wherever a moment survives, and the relaxation keeps the starting symmetry unless such an order lowers it. All this is at 0 K, for perfectly ordered crystals, without zero-point energy, spin–orbit coupling or a Hubbard U.", "caveats": ["The edges weren't searched for, so the gap with spin–orbit coupling may be narrower."]}, "structure": {"cell": {"a": 11.153, "b": 7.001, "c": 12.904, "beta": 119.65}, "sites": [["Pb", "4g", 0.1268, 0.4324, 0.1718], ["Pb", "4g", 0.1972, 0.1985, 0.9026], ["Pb", "4g", 0.4411, 0.1144, 0.3496], ["Si", "4g", 0.138, 0.0945, 0.6103], ["Si", "4g", 0.2504, 0.3184, 0.4635], ["Si", "4g", 0.4626, 0.376, 0.8457], ["O", "2a", 0, 0, 0], ["O", "2f", 0.5, 0.7266, 0.25], ["O", "4g", 0.0972, 0.2154, 0.6964], ["O", "4g", 0.1391, 0.4497, 0.355], ["O", "4g", 0.1857, 0.2639, 0.5494], ["O", "4g", 0.2462, 0.0755, 0.1715], ["O", "4g", 0.2873, 0.1266, 0.4165], ["O", "4g", 0.3621, 0.4433, 0.2878], ["O", "4g", 0.3878, 0.4495, 0.5438], ["O", "4g", 0.399, 0.2115, 0.892]], "relaxed_in": "r²SCAN+rVV10", "starting_structure": "a measured one from the Crystallography Open Database", "before_relaxation": {"space_group": "P2/c", "cell": {"a": 11.23, "b": 7.08, "c": 12.951, "beta": 119.57}, "sites": [["Pb", "4g", 0.1292, 0.4333, 0.1739], ["Pb", "4g", 0.199, 0.1959, 0.9001], ["Pb", "4g", 0.4373, 0.1143, 0.3469], ["Si", "4g", 0.1378, 0.093, 0.6086], ["Si", "4g", 0.2494, 0.3176, 0.4616], ["Si", "4g", 0.4641, 0.3746, 0.8461], ["O", "2a", 0, 0, 0], ["O", "2f", 0.5, 0.7249, 0.25], ["O", "4g", 0.1005, 0.2065, 0.6964], ["O", "4g", 0.1399, 0.4503, 0.3538], ["O", "4g", 0.1842, 0.2542, 0.5424], ["O", "4g", 0.2501, 0.0735, 0.171], ["O", "4g", 0.289, 0.1272, 0.4159], ["O", "4g", 0.3626, 0.4442, 0.2868], ["O", "4g", 0.3838, 0.4403, 0.5419], ["O", "4g", 0.3999, 0.2125, 0.8929]]}}, "values": {"volume_Å3_per_atom": 14.59, "density_g_per_cm3": 6.45, "formation_energy_eV_per_atom": -2.406, "cohesive_energy_eV_per_atom": 5.7, "band_gap_eV": 3.38, "least_direct_gap_eV": 3.41, "formation_energy_with_spin_orbit_eV_per_atom": -2.345, "band_gap_with_spin_orbit_eV": 3.2, "magnetic_order": "none"}, "measured": ["Measured at an unlisted temperature: a = 11.230 Å, b = 7.080 Å, c = 12.951 Å and β = 119.57° (Boucher and Peacor, Zeitschrift für Kristallographie 126, 98, 1968; COD 9008141). The relaxed volume is 2.2% smaller. In the measured cell, the relaxed fractional coordinates put every atom within 0.11 Å of its measured place."], "notes_on_the_results": {"notes": ["Relaxed PbSiO₃: space group P2/c, 60 atoms in the primitive cell, 14.59 Å³ per atom, 6.45 g/cm³", "Neighbours: Pb1 has 6 O at 2.29 to 2.91 Å [2 more O at 3.44 to 3.49 Å]. Pb2 and Pb3 have 5 O (4 at 2.27 to 2.54 and 1 at 2.88 to 2.98 Å) [1 more O at 3.18 to 3.21 Å]. Si1, Si2 and Si3 have 4 O at 1.60 to 1.65 Å [SiO₄ tetrahedron, angles 103 to 117°]. O1 has 2 Si at 1.63 Å (180° apart). O2 and O9 have 2 Si at 1.64 to 1.65 Å (127 to 128° apart). O3 and O10 have 1 Si at 1.61 to 1.63 Å and 3 Pb (2 at 2.32 to 2.53 and 1 at 2.88 to 2.98 Å). O4 has 1 Si at 1.62 Å and 3 Pb (1 at 2.30, 1 at 2.54 and 1 at 2.81 Å). O5 has 2 Si at 1.64 and 1.65 Å (147° apart) and 1 Pb at 2.91 Å. O6 has 1 Si at 1.60 Å and 2 Pb at 2.27 and 2.83 Å. O7 and O8 have 1 Si at 1.61 Å and 2 Pb at 2.27 to 2.46 Å. The shortest Si–Si distance is 2.94 Å, Pb–Si 3.40 Å and Pb–Pb 3.42 Å.", "Formation energy: −2.406 eV per atom, from fcc Pb (space group Fm-3m), Si (space group Fd-3m) and O₂ molecules.", "Magnetism: no moments survive from a start with parallel spins.", "Band gap (r²SCAN+rVV10): 3.38 eV, indirect, from the zone-boundary point k = (0.5, 0.5, 0) to the zone-boundary point k = (0, 0.5, 0). The least direct gap is 3.41 eV, at the zone-boundary point k = (0, 0.5, 0). Here k is in the reciprocal axes of the conventional cell.", "Band gap in r²SCAN+rVV10, with spin–orbit coupling: 3.20 eV, against 3.38 eV without it. The edges weren't searched for, so the gap with it may be narrower. With it the least direct gap is 3.23 eV.", "In r²SCAN+rVV10 the coupling raises the formation energy by 0.061 eV per atom, to −2.345."]}, "run_times": {"this_calculation": ["The learned potential PET-MAD, first guess at the structure, which DFT may not use (60 atoms): 14 s on 4 vCPUs (Intel Xeon).", "r²SCAN+rVV10 single point, 3 runs (60 atoms): from 20 s (9 k-points) to 44 s (48 k-points) on 16 vCPUs (Intel Xeon), summing to 96 s.", "r²SCAN+rVV10 relaxation (60 atoms, 12 k-points, 7 steps): 20 s on 16 vCPUs (AMD EPYC).", "r²SCAN+rVV10 single point with band energies, 3 runs (60 atoms, 12 k-points): from 18 s (bands at 11 k-points) to 79 s (bands at 48 k-points) on 16 vCPUs, summing to 2.3 min.", "r²SCAN+rVV10+SOC single point with band energies (60 atoms, 9 k-points, bands at 13 k-points): 2.0 min on 16 vCPUs (Intel Xeon).", "Together these used 1.7 vCPU-hours."]}}